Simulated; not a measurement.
{"formula": "SrSnSi", "space_group": "C2/m", "property": "orbital make-up of the electronic states", "method": {"name": "r²SCAN, with Löwdin's projections of the states", "program": "our DFT code", "known_error": "In our tests on 61 crystals, our DFT code and VASP agreed within 0.05 eV on a centre and 1 point on a share nine times in ten, but another choice of orbitals often changes a share by 10 to 60% of itself, and typically moves a centre by 0.1 eV, or by 0.3 for an early metal's d and 0.7 for a metal's p."}, "notes": ["Our DFT code projects the states on free atoms' orbitals, made orthogonal by Löwdin's method, and our own script averages over energy, so counts and shares are approximate.", "A shell's centre is the mean energy of the middle 80% of its filled states, over all its element's atoms, and its marks are the means around their 10% and 90% points. Its count includes its share of the bonds, so a formally empty shell has one too.", "Energies are from the Fermi level, and states are counted down to −17 eV. A shell may have gaps between its marks, so its centre is a mean and needn't be a level. Weight in a distant band can pull a mark far out, and the centre too.", "Densities of states are of both spins, and are converged to about 5%, except beside narrow peaks and in dips. Those at the Fermi level are averaged over about 0.1 eV, so beside a steep edge they take in its tail.", "The rest of the states lies in shells that aren't named, such as most elements' outer s, or in no orbital, as between the atoms. Most metals' empty p shells aren't projected on, so their neighbours' counts and shares take in part of that weight.", "The empty d shell of Sr is projected on for the shares, and not for the counts.", "The d shell of Sr is wide enough to take in part of the neighbours' states, so its weight at the Fermi level can be too high.", "These states are calculated without spin–orbit coupling, which would split Sn 5p."], "structure": {"cell": {"a": 12.138, "b": 4.201, "c": 6.866, "beta": 97.96}, "sites": [["Sr", "4i", 0.1733, 0, 0.2094], ["Sn", "4i", 0.0947, 0, 0.6646], ["Si", "4i", 0.4299, 0, 0.1062]], "relaxed_in": "r²SCAN", "starting_structure": "a calculated one from the Alexandria database"}, "values": {"filled_shells": {"Sn 5s": {"electrons_per_atom": 1.5, "centre_eV": -7.7, "lower_mark_eV": -10.2, "upper_mark_eV": -3.3}, "Sn 5p": {"electrons_per_atom": 3.0, "centre_eV": -2.89, "lower_mark_eV": -6.8, "upper_mark_eV": -1.2}, "Si 3p": {"electrons_per_atom": 3.3, "centre_eV": -3.16, "lower_mark_eV": -7.6, "upper_mark_eV": -1.0}}, "states_at_the_fermi_level_per_eV_per_atom": 0.14, "mean_states_per_eV_per_atom_in_ranges_from_the_fermi_level": {"−1.5 to 0 eV": 0.3, "−0.3 to 0 eV": 0.13, "0 to 0.3 eV": 0.12, "0 to 1.5 eV": 0.48}, "shares_at_the_fermi_level_percent": {"Sr 4d": 40, "Sn 5p": 25, "Si 3p": 21, "Sn 5s": 1, "the rest": 13}, "states_at_the_fermi_level_per_eV_per_atom_of_its_element": {"Sr 4d": 0.17, "Sn 5s": 0.005, "Sn 5p": 0.11, "Si 3p": 0.087}}, "ground_state": {"method": "r²SCAN", "program": "our DFT code", "energy_above_hull_meV_per_atom": 56, "magnetic_order": "none"}, "notes_on_the_results": {"notes": ["Within 1.5 eV of the Fermi level the density of states, per eV and atom and averaged over about 0.1 eV, is highest (0.87) at +0.85 eV. Within 1.5 eV of the Fermi level it is lowest (0.12) at +0.15 eV."]}, "run_times": {"this_property": ["Our DFT code, r²SCAN single point with density of states, 2 runs (6 atoms, 486 k-points, 2,890-point k-mesh for the density of states): 31 to 32 s each on 16 vCPUs (AMD EPYC).", "Of these, the runs added for the analysis of the shells (methods run: r²SCAN) used 8.3 vCPU-minutes.", "Of these, the runs added for the analysis of the Fermi level (methods run: r²SCAN) used 8.5 vCPU-minutes.", "A calculation may also rest on runs that weren't added for it."]}}